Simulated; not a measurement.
{"formula": "La4Ir4Ge3", "space_group": "C2/c", "property": "relaxed structure and formation energy", "method": {"name": "r²SCAN", "program": "our DFT code", "known_error": "On alloys and other crystals with few anions or none in our tests, it missed measured formation enthalpies by 0.05 eV per atom and volumes by 1.5% on average. Its competing phases and elements may have used any of our builds. Put on one zero, their energies agreed within 0.13 meV per atom in nine of ten, but about one magnetic run in fifty ended in another state."}, "notes": ["A learned potential took the relaxation's first steps, and DFT finished it. No distortion of lower symmetry was looked for, except any that an order of spins or orbitals brings, so the crystal may be unstable against one.", "The values with spin–orbit coupling rest on a further run, with no atom moved. All the others leave it out. In our tests on six compounds, our DFT code and VASP differed by 0.01 eV per atom on average in the coupling's effect on the formation energy.", "The hull is built from a list of measured and predicted phases of these elements, in the same method. Most of those were relaxed by a learned potential and then loosely by DFT, which in a few left the potential's cell as it was.", "In our tests the cohesive energies of 22 transition metals missed by 0.4 eV per atom on average, and a compound carries its elements' errors in proportion.", "The states at the Fermi level are averaged over about 0.1 eV.", "A label such as La1 counts that element's sites, in the structure's order.", "The formation energy is relative to double hcp La, fcc Ir and diamond Ge.", "Our list of phases has no other structure of this formula, so none was compared."], "values": {"formation_energy_eV_per_atom": -0.927, "energy_above_hull_meV_per_atom": 0, "cohesive_energy_eV_per_atom": 6.01, "band_gap_eV": 0.0, "states_at_fermi_level_per_eV_per_atom": 0.31, "unenhanced_sommerfeld_coefficient_mJ_per_K2_per_mol_of_atoms": 0.73, "density_g_per_cm3": 10.71, "volume_Å3_per_atom": 21.74, "magnetic_order": "none", "formation_energy_with_spin_orbit_eV_per_atom": -0.912, "band_gap_with_spin_orbit_eV": 0.0, "states_at_fermi_level_with_spin_orbit_per_eV_per_atom": 0.32, "dimensions_of_bonding": 3, "is_polar": false, "nearest_neighbours_Å": {"Ir–Ge": 2.48, "La–Ir": 2.88}, "neighbours": {"La1": "5 Ir at 2.88 to 3.22 Å, 5 Ge at 3.11 to 3.66 Å and 5 La at 3.54 to 3.96 Å", "La2": "7 Ir at 2.97 to 3.55 Å, 5 Ge at 3.16 to 3.50 Å and 4 La at 3.54 to 3.96 Å", "Ir1": "3 Ge (1 at 2.59, 1 at 2.62 and 1 at 2.69 Å), 6 La at 2.88 to 3.22 Å and 1 Ir at 2.97 Å", "Ir2": "3 Ge (1 at 2.48, 1 at 2.52 and 1 at 2.53 Å), 6 La (3 at 2.91 to 3.09 and 3 at 3.49 to 3.55 Å) and 1 Ir at 2.97 Å", "Ge1": "4 Ir (2 at 2.59 and 2 at 2.62 Å) and 8 La at 3.29 to 3.66 Å [distorted icosahedron]", "Ge2": "4 Ir at 2.48 to 2.69 Å and 6 La at 3.11 to 3.50 Å"}, "lowest_mixture_of_other_formulas": [{"formula": "LaIrGe", "space_group": "P2_13", "share_of_atoms": 0.818, "formation_energy_eV_per_atom": -0.943, "structure_is_by_analogy": true}, {"formula": "LaIr", "space_group": "P6_3/mmc", "share_of_atoms": 0.182, "formation_energy_eV_per_atom": -0.8, "structure_is_from": "Alexandria"}], "energy_above_that_mixture_meV_per_atom": -10}, "structure": {"cell": {"a": 21.131, "b": 5.978, "c": 8.144, "beta": 111.58}, "sites": [["La", "8f", 0.0687, 0.1472, 0.1747], ["La", "8f", 0.1712, 0.3924, 0.9088], ["Ir", "8f", 0.0596, 0.3543, 0.5248], ["Ir", "8f", 0.2165, 0.1441, 0.3246], ["Ge", "4e", 0, 0.6113, 0.25], ["Ge", "8f", 0.1751, 0.1267, 0.5773]], "relaxed_in": "r²SCAN", "before_relaxation": {"source": "a guess, made by putting other elements into another crystal's structure, and relaxing or resizing it with learned potentials", "space_group": "C2/c", "cell": {"a": 21.222, "b": 5.9, "c": 8.113, "beta": 110.6}, "sites": [["La", "8f", 0.068, 0.1478, 0.1719], ["La", "8f", 0.1707, 0.3917, 0.9043], ["Ir", "8f", 0.0605, 0.356, 0.5235], ["Ir", "8f", 0.2188, 0.1391, 0.3215], ["Ge", "4e", 0, 0.6165, 0.25], ["Ge", "8f", 0.1744, 0.1265, 0.57]]}}, "notes_on_the_results": {"notes": ["The relaxed crystal is itself among the listed phases, one built by analogy with a form of Nd₄Rh₄Ge₃.", "No lower state came from starting with parallel spins."]}, "run_times": {"relaxation_and_ground_state": ["The learned potential PET-MAD, first guess at the structure, which DFT may not use (22 atoms): 13 s on 4 vCPUs (AMD EPYC).", "Our DFT code, r²SCAN single point, 5 runs (22 atoms): from 8 s (72 k-points, light settings) to 23 s (200 k-points) on 16 vCPUs (AMD EPYC), summing to 83 s.", "Our DFT code, r²SCAN relaxation (22 atoms, 100 k-points, 6 steps): 31 s on 16 vCPUs (AMD EPYC).", "Our DFT code, r²SCAN single point with band energies (22 atoms, 120 k-points, bands at 156 k-points): 44 s on 16 vCPUs (AMD EPYC).", "Our DFT code, r²SCAN single point with density of states (22 atoms, 48 k-points, 384-point k-mesh for the density of states): 29 s on 16 vCPUs (AMD EPYC).", "Our DFT code, r²SCAN+SOC single point with density of states (22 atoms, 48 k-points, 384-point k-mesh for the density of states): 91 s on 16 vCPUs (AMD EPYC).", "Together these used 75 vCPU-minutes."]}}